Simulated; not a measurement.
{"formula": "SrSmCuS3", "space_group": "Pnma", "property": "elastic stiffness", "method": {"name": "r²SCAN, from the stresses under strains of about 1% with the atoms relaxed, at 0 K", "program": "our DFT code", "known_error": "In our tests of r²SCAN on semiconductors and insulators without moments, the bulk modulus was typically 6% from the measured one (167 crystals), and the shear modulus 4%, mostly too high (57)."}, "notes": ["The constants are the independent ones, in Voigt's notation, with x along a and y in the plane of a and b.", "The first three moduli are a polycrystal's, as Hill's means of Reuss's and Voigt's bounds, and they give the sound speeds and the Debye temperature. The hydrostatic bulk modulus is a single crystal's, in the limit of zero pressure. The minimum conductivity is Cahill's estimate of what vibrations alone would carry in the same solid fully disordered, at high temperature, and isn't the crystal's.", "An elastically stable crystal can still have unstable vibrations.", "With 4f held in the core, any softening from those electrons' order or their response to a strain is left out. In our tests on 19 such crystals of trivalent lanthanides, eight of them elements, the bulk modulus was typically 4% from the measured one.", "The remaining notes are on the crystal's structure and ground state.", "Sm is calculated as trivalent, with its 4f electrons held in the core, so their moment and levels are left out. Its PAW file is pslibrary's, regenerated with an added f projector that was set by agreement with VASP.", "Sm's empty 4f level may really lie below the conduction band, and narrow the gap.", "r²SCAN puts Cu's and Ag's filled d levels too high, so such a compound's gap is typically 0.6 to 1.1 eV too narrow, and can close."], "caution": "The crystal's structure or ground state is in some doubt; see the notes after the results.", "structure": {"cell": {"a": 10.491, "b": 3.974, "c": 12.983}, "sites": [["Sr", "4c", 0.2154, 0.25, 0.0027], ["Sm", "4c", 0.4813, 0.25, 0.7638], ["Cu", "4c", 0.2688, 0.25, 0.2766], ["S", "4c", 0.1031, 0.25, 0.3952], ["S", "4c", 0.2374, 0.25, 0.6738], ["S", "4c", 0.4501, 0.25, 0.3802]], "relaxed_in": "r²SCAN", "starting_structure": "a measured one from the Crystallography Open Database"}, "values": {"bulk_modulus_GPa": 58.0, "shear_modulus_GPa": 34.0, "young_modulus_GPa": 85.3, "poisson_ratio": 0.25, "elastically_stable": true, "elastic_constants_GPa": {"C11": 116, "C12": 25.7, "C13": 38.0, "C22": 135, "C23": 36.0, "C33": 78.9, "C44": 39.9, "C55": 24.4, "C66": 35.4}, "density_g_per_cm3": 4.88, "hydrostatic_bulk_modulus_GPa": 57.0, "bulk_modulus_bounds_GPa": [57.0, 58.9], "shear_modulus_bounds_GPa": [32.7, 35.3], "universal_anisotropy_index": 0.43, "bulk_over_shear_modulus": 1.7, "young_moduli_along_x_y_z_GPa": [97.4, 118, 60.6], "linear_compressibilities_along_x_y_z_per_TPa": [4.93, 4.23, 8.37], "longitudinal_sound_speed_km_per_s": 4.6, "transverse_sound_speed_km_per_s": 2.64, "mean_sound_speed_km_per_s": 2.93, "debye_temperature_K": 309, "minimum_lattice_thermal_conductivity_W_per_m_K": 0.69}, "ground_state": {"method": "r²SCAN", "program": "our DFT code", "energy_above_hull_meV_per_atom": 0, "magnetic_order_without_4f_moments": "none"}, "notes_on_the_results": {"notes": ["The remaining notes are on the crystal's structure and ground state.", "Learned potentials relaxed some other structures of this formula and put them higher, and DFT didn't calculate them, so one may still be lower."]}, "run_times": {"this_property": ["Our DFT code, r²SCAN relaxation in a fixed cell for the elastic constants, 7 runs (24 atoms, 40 k-points): from 11 s (1 step) to 36 s (4 steps) on 16 vCPUs (AMD EPYC), summing to 3.3 min."]}}